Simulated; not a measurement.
{"formula": "LaFeSi2", "space_group": "Cmcm", "property": "vacancy", "of": {"defect": "Si vacancy", "site": ["Si", "4c", 0, 0.4632, 0.25], "charge": 0}, "method": {"name": "r²SCAN supercell, relaxed in a fixed cell", "program": "dft", "known_error": "In 25 pure metals the vacancy's energy was 0.3 eV from the measured one on average and up to 1.1 eV off; no alloy or metallic compound was checked, and of magnetic compounds only two oxides, whose O vacancies were 0.3 and 0.9 eV too high."}, "notes": ["It is in an antiferromagnetic supercell of 64 atoms that repeats every 10.7 Å.", "In the compound the chemical potential of Si is at most its element's, and wherever it is lower, the vacancy costs less by as much.", "An element's sites are numbered in the order in which the structure lists them.", "The remaining notes are on the crystal's structure and ground state.", "r²SCAN puts the magnetic metals Cr, Fe and Co too low in energy beside many of their compounds, so one that has been made can seem unstable, most of all where that element is among its competing phases.", "r²SCAN can give a metal moments that are too large, or that the real one lacks, and can choose the wrong order."], "caution": "The crystal's structure or ground state is in some doubt; see the notes after the results.", "structure": {"cell": {"a": 4.224, "b": 17.22, "c": 4.091}, "sites": [["La", "4c", 0, 0.1051, 0.25], ["Fe", "4c", 0, 0.7498, 0.25], ["Si", "4c", 0, 0.3158, 0.25], ["Si", "4c", 0, 0.4632, 0.25]], "relaxed_in": "r²SCAN", "starting_structure": "a calculated one from the Materials Project"}, "values": {"formation_energy_with_its_atom_put_in_its_element_eV": 0.83, "the_same_with_no_atom_moved_eV": 0.98, "element_as": "Si (space group Fd-3m)", "change_of_net_moment_muB": 0.2}, "ground_state": {"method": "r²SCAN", "program": "dft", "energy_above_hull_meV_per_atom": 3, "magnetic_order": "antiferromagnetic"}, "notes_on_the_results": {"notes": ["Of the sites that DFT relaxed, the cheapest is Si2.", "Relaxing moves the nearest atoms: 3 Si by 0.03 to 0.14 Å outwards.", "A learned potential (PET-OMat) gave DFT its first guess, and found no other low minimum by pushing the atoms around this vacancy. A further site was relaxed only with that potential, which puts Si1 higher, though it can misrank them.", "The remaining notes are on the crystal's structure and ground state.", "In its magnetic order, a distortion strains the crystal by up to 0.8%, which is averaged out in the structure that is given."]}, "run_times": {"this_property": ["The learned potential PET-OMat, relaxations of a supercell with a vacancy (63 atoms, 2 defect positions): 33 s on 16 vCPUs (AMD EPYC).", "r²SCAN relaxation in a fixed cell, 2 runs (18 k-points, spin-polarised): 2.2 min (64 atoms, 5 steps) and 3.6 min (63 atoms, 7 steps) on 16 vCPUs (AMD EPYC).", "r²SCAN single point, 4 runs (spin-polarised): from 13 s (16 atoms, 72 k-points) to 12 min (63 atoms, 144 k-points) on 16 vCPUs (AMD EPYC), summing to 15 min.", "Together these used 5.6 vCPU-hours.", "Its runs, timed or not, include those on the perfect crystal, but not any shared ones behind its element's energy."]}}